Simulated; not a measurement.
{"formula": "BeO", "space_group": "P6_3mc", "property": "the elastic constants, and the bulk, shear and Young's moduli", "method": {"name": "small strains, starting from the crystal as relaxed in rVV10", "program": "VASP 6.6.1", "run_in": "rVV10", "as_run": ["VASP strained the relaxed crystal, in rVV10."], "in_general": "The cell is strained slightly along each independent direction, its atoms are relaxed, and the elastic constants are read from the stresses, in the ground state's own method and magnetic order. The moduli are Hill's means for a dense polycrystal at 0 K. They say how a perfect crystal gives at first, and nothing of when it yields or breaks. Our DFT code, VASP or ABINIT gives the forces and stresses, and our own scripts fit the constants to them. Outside our DFT code they also relax the atoms, and they correct VASP's stress for its cutoff."}, "notes": ["VASP strained the relaxed crystal, in rVV10."], "structure": {"cell": {"a": 2.72, "c": 4.421}, "sites": [["Be", "2b", "1/3", "2/3", 0], ["O", "2b", "1/3", "2/3", 0.3775]], "relaxed_in": "rVV10", "starting_structure": "a measured one from the Crystallography Open Database"}, "values": {"bulk_modulus_in_GPa": 210, "shear_modulus_in_GPa": 155, "Young's_modulus_in_GPa": 374}, "notes_on_the_results": {"notes": ["Elastic constants in GPa (atoms relaxed under strains of about 1%, x along a and y in the plane of a and b): C₁₁ = 432, C₁₂ = 116, C₁₃ = 81.2, C₃₃ = 468, C₄₄ = 137.", "A polycrystal, by Hill's mean: bulk modulus 210 GPa, shear modulus 155 GPa, Young's modulus 374 GPa, Poisson's ratio 0.20."]}, "run_times": {"this_calculation": ["The learned potential PET-OMat, finite-difference Hessian to precondition DFT's relaxation, 4 runs (4 atoms): 8 to 10 s each on 4 vCPUs (AMD EPYC), summing to 36 s.", "VASP, rVV10 relaxation in a fixed cell for the elastic constants, 4 runs (4 atoms, 847 k-points): from 14 s (2 steps) to 46 s (3 steps) on 16 vCPUs (AMD EPYC), summing to 1.7 min.", "Together these used 30 vCPU-minutes."]}}